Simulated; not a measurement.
{"formula": "C8H4N4O2Pb", "space_group": "C222_1", "property": "phonon spectrum", "method": {"name": "harmonic phonons by finite displacements in r²SCAN+rVV10", "program": "Our DFT code for the forces and phonopy 4.13 for the interpolation, with our own scripts for the force constants and sums", "known_error": "In our tests of r²SCAN, 11 of 136 crystals with a measured structure had an imaginary mode, and in 7 crystals whose lowest mode was at 20i to 73i cm⁻¹, VASP's lay within 9 cm⁻¹ of it."}, "notes": ["The force constants are from frozen waves at 6 distinct wavevectors, on a superlattice that is at least 14 Å across.", "The LO–TO splitting is from Born charges and ε∞ found by perturbation theory in our DFT code with r²SCAN.", "The zone's boundary is listed only where a wave doubles the cell.", "The dispersion's lines are in the reciprocal axes of the conventional cell, and run from Γ up to the wave that doubles the primitive cell. A point with * is interpolated, which is least sure for the lowest branches, and can make a real mode imaginary. At ζ = 0 the longitudinal modes have their shift for that direction. Only the lowest and the highest modes are listed, and … stands for the rest.", "A negative frequency is an imaginary one.", "Wavevectors q are in the reciprocal axes of the conventional cell. After ≡ comes the shortest equivalent one.", "The vibrations are calculated without spin–orbit coupling, which can shift them with such heavy atoms.", "The remaining notes are on the crystal's structure and ground state.", "The gap in r²SCAN+rVV10 is typically 20 to 30% too narrow, by our tests."], "caution": "Some of these results are doubtful; see the notes after them.", "values": {"has_imaginary_modes": true, "most_imaginary_frequency_cm-1": -19, "most_imaginary_at": "q = (1, 0, 0) ≡ (0, 1, 0)", "highest_frequency_cm-1": 3173, "optical_frequencies_at_gamma_cm-1": [-7, 58, 61, 70, 83, 84, 91, 91, 91, 94, 97, 100, 116, 137, 143, 149, 156, 159, 161, 179, 182, 186, 203, 216, 231, 246, 257, 318, 318, 354, 359, 416, 420, 451, 454, 502, 504, 506, 508, 579, 580, 643, 643, 722, 722, 738, 738, 742, 743, 765, 766, 791, 793, 859, 870, 879, 880, 883, 887, 987, 988, 997, 1001, 1027, 1028, 1043, 1048, 1051, 1051, 1073, 1074, 1121, 1124, 1128, 1129, 1167, 1168, 1186, 1187, 1200, 1206, 1266, 1266, 1319, 1319, 1342, 1342, 1391, 1393, 1438, 1440, 1447, 1451, 1486, 1492, 1515, 1533, 1555, 1556, 1592, 1593, 1638, 1639, 3159, 3159, 3160, 3160, 3172, 3172, 3173, 3173], "frequencies_at_zone_boundary_cm-1": {"q = (1, 0, 0) ≡ (0, 1, 0)": [-19, 19, 26, 50, 68, 82, 82, 83, 86, 88, 91, 96, 103, 104, 105, 113, 126, 128, 132, 139, 140, 159, 181, 183, 184, 205, 225, 245, 262, 270, 314, 325, 345, 349, 416, 420, 449, 450, 505, 508, 508, 511, 578, 582, 642, 643, 722, 723, 735, 738, 742, 743, 763, 766, 792, 793, 860, 873, 879, 880, 885, 889, 987, 988, 997, 1002, 1028, 1029, 1046, 1046, 1051, 1051, 1073, 1074, 1122, 1124, 1128, 1128, 1165, 1170, 1186, 1186, 1201, 1206, 1266, 1267, 1319, 1319, 1342, 1342, 1391, 1393, 1438, 1439, 1449, 1475, 1486, 1488, 1516, 1532, 1555, 1559, 1591, 1594, 1639, 1639, 3159, 3159, 3160, 3160, 3172, 3173, 3173, 3173], "q = (0, 0, 1/2)": [9, 9, 38, 38, 59, 59, 83, 83, 89, 89, 92, 92, 104, 104, 111, 111, 144, 144, 154, 154, 172, 172, 184, 184, 195, 195, 236, 236, 263, 263, 318, 318, 357, 357, 417, 417, 452, 452, 503, 503, 510, 510, 582, 582, 643, 643, 723, 723, 738, 738, 742, 742, 766, 766, 792, 792, 863, 863, 881, 881, 884, 884, 988, 988, 998, 998, 1028, 1028, 1045, 1045, 1051, 1051, 1073, 1073, 1123, 1123, 1129, 1129, 1167, 1167, 1186, 1186, 1201, 1201, 1266, 1266, 1319, 1319, 1342, 1342, 1392, 1392, 1439, 1439, 1445, 1445, 1487, 1487, 1548, 1548, 1556, 1556, 1596, 1596, 1638, 1638, 3159, 3159, 3160, 3160, 3172, 3172, 3173, 3173], "q = (1, 0, 1/2) ≡ (0, 1, 1/2)": [12, 12, 57, 57, 75, 75, 88, 88, 89, 89, 97, 97, 108, 108, 117, 117, 120, 120, 133, 133, 168, 168, 188, 188, 194, 194, 250, 250, 268, 268, 319, 319, 348, 348, 418, 418, 449, 449, 506, 506, 512, 512, 582, 582, 643, 643, 723, 723, 736, 736, 742, 742, 765, 765, 793, 793, 864, 864, 881, 881, 887, 887, 988, 988, 998, 998, 1029, 1029, 1045, 1045, 1051, 1051, 1073, 1073, 1123, 1123, 1129, 1129, 1167, 1167, 1185, 1185, 1200, 1200, 1266, 1266, 1319, 1319, 1343, 1343, 1392, 1392, 1439, 1439, 1448, 1448, 1485, 1485, 1544, 1544, 1557, 1557, 1596, 1596, 1638, 1638, 3159, 3159, 3160, 3160, 3172, 3172, 3173, 3173], "q = (1/2, 1/2, 0)": [13, 36, 48, 52, 63, 69, 72, 82, 82, 87, 92, 96, 102, 102, 105, 125, 131, 134, 143, 157, 157, 174, 180, 189, 207, 208, 220, 240, 252, 265, 313, 314, 351, 354, 418, 418, 450, 451, 502, 506, 507, 509, 578, 581, 643, 643, 723, 724, 737, 737, 742, 742, 766, 767, 793, 793, 864, 865, 879, 881, 884, 887, 988, 988, 999, 999, 1028, 1028, 1044, 1046, 1052, 1052, 1067, 1069, 1124, 1127, 1128, 1129, 1166, 1168, 1186, 1186, 1201, 1202, 1265, 1266, 1319, 1319, 1342, 1342, 1394, 1396, 1438, 1441, 1449, 1457, 1487, 1488, 1516, 1533, 1556, 1556, 1592, 1593, 1638, 1638, 3159, 3159, 3160, 3160, 3172, 3172, 3173, 3173], "q = (1/2, 1/2, 1/2)": [42, 42, 53, 53, 68, 68, 78, 78, 86, 86, 99, 99, 101, 101, 124, 124, 134, 134, 153, 153, 178, 178, 184, 184, 207, 207, 244, 244, 264, 264, 313, 313, 353, 353, 417, 417, 451, 451, 504, 504, 511, 511, 582, 582, 643, 643, 724, 724, 737, 737, 742, 742, 767, 767, 793, 793, 863, 863, 881, 881, 885, 885, 989, 989, 998, 998, 1028, 1028, 1045, 1045, 1052, 1052, 1068, 1068, 1125, 1125, 1129, 1129, 1167, 1167, 1186, 1186, 1201, 1201, 1266, 1266, 1320, 1320, 1343, 1343, 1395, 1395, 1440, 1440, 1445, 1445, 1487, 1487, 1542, 1542, 1556, 1556, 1595, 1595, 1638, 1638, 3159, 3159, 3160, 3160, 3173, 3173, 3173, 3173]}, "dispersion_cm-1": {"(ζ, 0, 0)": {"ζ = 0": [-7, 0, 0, 0, 58, 61, 70, 84, 86, 91, 91, 91, 94, 98, 100, 116, 137, "…", 3160, 3172, 3173, 3173, 3173], "ζ = 1/2*": [14, 34, 37, 64, 67, 68, 73, 81, 82, 88, 91, 93, 99, 100, 103, "…", 3160, 3160, 3172, 3173, 3173, 3173], "ζ = 1": [-19, 19, 26, 50, 68, 81, 82, 83, 86, 88, 91, 96, 103, 104, 105, "…", 3160, 3172, 3173, 3173, 3173]}, "(0, ζ, 0)": {"ζ = 0": [-7, 0, 0, 0, 58, 61, 70, 83, 84, 91, 91, 91, 94, 97, 100, 116, 137, "…", 3160, 3172, 3173, 3173, 3173], "ζ = 1/2*": [-15, 12, 16, 55, 57, 67, 70, 79, 83, 88, 91, 92, 95, 103, 108, "…", 3160, 3172, 3173, 3173, 3173], "ζ = 1": [-19, 19, 26, 50, 68, 81, 82, 83, 86, 88, 91, 96, 103, 104, 105, "…", 3160, 3172, 3173, 3173, 3173]}, "(0, 0, ζ)": {"ζ = 0": [-7, 0, 0, 0, 61, 62, 70, 83, 84, 91, 91, 91, 97, 100, 100, 116, 143, "…", 3160, 3172, 3173, 3173, 3173], "ζ = 1/4*": [4, 6, 18, 39, 55, 70, 75, 84, 84, 88, 91, 94, 99, 103, 106, "…", 3160, 3172, 3172, 3173, 3173], "ζ = 1/2": [9, 9, 38, 38, 59, 59, 83, 83, 89, 89, 92, 92, 104, 104, 111, 111, 144, 144, 154, 154, 172, 172, 184, 184, 195, 195, 236, 236, 263, 263, "…", 1638, 1638, 3159, 3159, 3160, 3160, 3172, 3172, 3173, 3173]}}, "density_of_states": {"bin_width_cm-1": 200, "percent_of_modes": [22, 8, 9, 11, 8, 15, 9, 11, 2, 0, 0, 0, 0, 0, 0, 7], "percent_imaginary": 0.1}, "mean_frequency_cm-1": null, "zero_point_energy_meV_per_atom": null, "vibrational_entropy_J_per_K_mol_atoms": null, "isochoric_heat_capacity_J_per_K_mol_atoms": null}, "structure": {"cell": {"a": 7.006, "b": 17.06, "c": 7.329}, "sites": [["Pb", "4b", 0, 0.0617, 0.25], ["C", "4b", 0, 0.56, 0.25], ["C", "4b", 0, 0.6455, 0.25], ["C", "4b", 0, 0.8087, 0.25], ["C", "4b", 0, 0.8954, 0.25], ["C", "8c", 0.1072, 0.3134, 0.6201], ["C", "8c", 0.1064, 0.2322, 0.62], ["O", "8c", 0.0164, 0.0672, 0.6018], ["N", "8c", 0.092, 0.4407, 0.2617], ["N", "8c", 0.1544, 0.485, 0.7287], ["H", "8c", 0.1837, 0.3456, 0.5154], ["H", "8c", 0.1905, 0.1999, 0.5209]], "relaxed_in": "r²SCAN+rVV10", "starting_structure": "a measured one from the Crystallography Open Database"}, "ground_state": {"method": "r²SCAN+rVV10", "program": "our DFT code", "energy_above_hull_meV_per_atom": 242, "magnetic_order": "none"}, "notes_on_the_results": {"notes": ["There are imaginary modes at 2 of the 6 wavevectors that were calculated. The lowest calculated mode is 19i cm⁻¹ at the zone-boundary point q = (1, 0, 0) ≡ (0, 1, 0). It has 53% of its kinetic energy on Pb, 23% on N and 14% on C, and moves the atoms mostly along a. N moves furthest. So the crystal would probably distort at 0 K, unless zero-point motion prevents it. Heat can make such a structure stable, which harmonic phonons can't show.", "The optical frequencies at Γ are without the shift of the longitudinal modes, which takes none above the highest.", "The sums over the modes don't count as values, since they need every mode to be real. With every imaginary mode taken as a real one of the same size, the sums over the zone give a mean frequency of 926 cm⁻¹, a zero-point energy of 172.3 meV per atom, and at 298 K an entropy of 12.8 and a heat capacity of 10.7 J/(K·mol of atoms). The lowest gap in the spectrum runs from 209 to 216 cm⁻¹.", "The remaining notes are on the crystal's structure and ground state.", "Its volume ends 5% smaller than in the measured structure from which it began."]}, "run_times": {"this_property": ["Our DFT code, r²SCAN+rVV10 single point, 267 runs: from 9 s (38 atoms, 48 k-points) to 36 s (76 atoms, 24 k-points) on 16 vCPUs, summing to 94 min.", "Our DFT code, r²SCAN DFPT permittivity and Born charges with their ground state (38 atoms, 24 k-points, further k-points of its own for the field's response): 31 s on 16 vCPUs (AMD EPYC).", "phonopy, phonon spectrum and thermal properties from given force constants (38 atoms): 11 s on 4 vCPUs (AMD EPYC).", "phonopy, phonon density of states from given force constants (38 atoms): 5 s on 4 vCPUs (AMD EPYC).", "phonopy, phonon dispersion from given force constants (38 atoms): 2 s on 4 vCPUs (AMD EPYC).", "Together these used 25 vCPU-hours."]}}